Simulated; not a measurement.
{"formula": "Y11Ru4In9", "space_group": "Cmmm", "property": "electric field gradients and quadrupole couplings", "method": {"name": "r²SCAN", "program": "dft", "known_error": "In our tests on 74 crystals, 83 quadrupole couplings of various elements lay typically 10% from the measured ones, and within 25% four times in five, though small ones can be far off."}, "notes": ["The gradients are for atoms at rest. Vzz is the tensor's principal value of largest size. A coupling is the size of eQVzz/h, for the isotope's tabulated quadrupole moment Q (Stone, IAEA, INDC(NDS)-0833, 2021). A site's number counts its element's sites in the structure's order.", "Spin–orbit coupling is left out, which can move the gradients at and beside In. In our tests it moved some heavy elements' by next to nothing, and Bi's in Bi₂Se₃ by over half."], "caution": "Some of these results are doubtful; see the notes after them.", "structure": {"cell": {"a": 14.078, "b": 21.164, "c": 3.887}, "sites": [["Y", "2a", 0, 0, 0], ["Y", "4g", 0.301, 0, 0], ["Y", "4i", 0, 0.1652, 0], ["Y", "4i", 0, 0.3663, 0], ["Y", "8p", 0.2469, 0.3346, 0], ["Ru", "8q", 0.139, 0.4068, 0.5], ["In", "2c", 0.5, 0, 0.5], ["In", "8q", 0.1103, 0.261, 0.5], ["In", "8q", 0.1439, 0.074, 0.5]], "relaxed_in": "r²SCAN", "starting_structure": "a calculated one from the Alexandria database"}, "values": {"sites": {"Y1": {"Vzz_1e21_V_per_m2": 2.96, "asymmetry": 0.45}, "Y2": {"Vzz_1e21_V_per_m2": 5.89, "asymmetry": 0.93}, "Y3": {"Vzz_1e21_V_per_m2": 1.4, "asymmetry": 0.01}, "Y4": {"Vzz_1e21_V_per_m2": 5.63, "asymmetry": 0.97}, "Y5": {"Vzz_1e21_V_per_m2": 2.86, "asymmetry": 0.61}, "Ru": {"Vzz_1e21_V_per_m2": 6.21, "asymmetry": 0.63, "isotope": "101Ru", "quadrupole_coupling_size_MHz": 69.1, "highest_NQR_line_MHz": 19.4}, "In1": {"Vzz_1e21_V_per_m2": 21.4, "asymmetry": 0.0, "Vzz_axis": "along c", "isotope": "115In", "quadrupole_coupling_size_MHz": 399, "highest_NQR_line_MHz": 66.5}, "In2": {"Vzz_1e21_V_per_m2": -5.3, "asymmetry": 0.27, "Vzz_axis": "at 67° to its shortest bond (to In)", "isotope": "115In", "quadrupole_coupling_size_MHz": 99.0, "highest_NQR_line_MHz": 16.4}, "In3": {"Vzz_1e21_V_per_m2": -5.41, "asymmetry": 0.14, "Vzz_axis": "at 12° to its shortest bond (to Ru)", "isotope": "115In", "quadrupole_coupling_size_MHz": 101, "highest_NQR_line_MHz": 16.8}}}, "ground_state": {"method": "r²SCAN", "program": "dft", "energy_above_hull_meV_per_atom": 7, "magnetic_order": "none"}, "notes_on_the_results": {"notes": ["By Löwdin's projections, In1's p orbital along the axis of Vzz holds 0.62 electrons, and the two across it 0.83 each on average; In2's p orbital along the axis of Vzz holds 0.83 electrons, and the two across it 0.78 each on average; In3's p orbital along the axis of Vzz holds 0.83 electrons, and the two across it 0.78 each on average. These counts move charge from anions to cations, so they compare only between sites with like neighbours, and to about 0.03 electron. In our tests such counts followed large changes of a gradient, but not always those of about 10%.", "At Y1, Y2, Y3, Y4, Y5 and Ru, a coarser mesh of k-points may change the gradient by up to a quarter, or by 0.04 × 10²¹ V/m² where it is small.", "Where the asymmetry is near 1, Vzz's sign and axis say little."]}, "run_times": {"this_property": ["r²SCAN single point with electric field gradients, 2 runs (24 atoms): 25 s (168 k-points) and 45 s (330 k-points) on 16 vCPUs.", "r²SCAN single point (24 atoms, 168 k-points): 34 s on 16 vCPUs (AMD EPYC).", "Together these used 28 vCPU-minutes."]}}